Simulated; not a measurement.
{"formula": "Sr3Co2Sn7", "space_group": "Cmmm", "property": "Bader charges", "method": {"name": "r²SCAN, with Bader's analysis of the density", "program": "our DFT code", "known_error": "In our tests on over 100 crystals, our DFT code's and VASP's mean charges of an element differed by 0.01 e in the median, and by about 0.3 e at most, in perchlorates, where our DFT code's match a calculation with all the electrons."}, "notes": ["Sites are numbered by element in the order of the structure's list, and are given only where an element's atoms differ by 0.05 e or more.", "A Bader charge is not an oxidation state: in a salt it's usually smaller, and in an alloy it also counts how the atoms share the space.", "Our own script averages the atoms' charges, and gives any maximum of the density on a bond between two like atoms of a non-metal or metalloid to those atoms.", "Electrons between the atoms, as in an electride, count as an atom's unless the density has a maximum there.", "The values leave out spin–orbit coupling.", "The remaining notes are on the crystal's structure and ground state.", "r²SCAN puts the magnetic metals Cr, Fe and Co too low in energy beside many of their compounds, so one that has been made can seem unstable, most of all where that element is among its competing phases. r²SCAN puts grey tin, the reference for Sn, about 0.1 eV per atom too far below white tin, the metal (against the real difference in Mehl et al., arXiv:2010.07168). So a metal's formation energy can be about 0.1 eV too high for each Sn atom, as our fit to measured intermetallics also finds, with a wide scatter. That changes its energy above the hull only where elemental Sn is a competing phase.", "r²SCAN can give a metal moments that are too large, or that the real one lacks, and can choose the wrong order."], "structure": {"cell": {"a": 4.669, "b": 27.87, "c": 4.725}, "sites": [["Sr", "2a", 0, 0, 0], ["Sr", "4j", 0, 0.3156, 0.5], ["Co", "4i", 0, 0.1272, 0], ["Sn", "2c", 0.5, 0, 0.5], ["Sn", "4i", 0, 0.2171, 0], ["Sn", "4i", 0, 0.4088, 0], ["Sn", "4j", 0, 0.0892, 0.5]], "relaxed_in": "r²SCAN", "starting_structure": "a calculated one from the Alexandria database"}, "values": {"mean_charges_e": {"Sr": 1.34, "Co": -0.5, "Sn": -0.43}, "charges_of_unlike_sites_e": {"Sr1": 1.28, "Sr2": 1.37, "Sn1": -0.48, "Sn2": -0.76, "Sn3": -0.25, "Sn4": -0.26}, "mean_basin_volumes_Å3": {"Sr": 19.5, "Co": 17.6, "Sn": 30.6}}, "ground_state": {"method": "r²SCAN", "program": "our DFT code", "energy_above_hull_meV_per_atom": 92, "magnetic_order": "antiferromagnetic"}, "run_times": {"this_property": ["Our DFT code, r²SCAN single point with Bader charges (24 atoms, 240 k-points, spin-polarised): 1.8 min on 16 vCPUs (AMD EPYC)."]}}